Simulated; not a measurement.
{"title": "A matched pair for the selective deposition of Mo: MoCl₅, with SiMe₃(NMe₂) as the inhibitor, on CoSi₂(111) and on SiO₂", "precursor": "MoCl₅ [molybdenum pentachloride]", "inhibitor": "SiMe₃(NMe₂) [(dimethylamino)trimethylsilane]", "co-reactant": "H₂ [hydrogen]", "series": ["Selective deposition: MoCl₅ [molybdenum pentachloride], after SiMe₃(NMe₂) [(dimethylamino)trimethylsilane], on two surfaces. The first is each member in turn, and the second is amorphous SiO₂ with 4.1 OH per nm²"], "method": "Plane-wave PAW DFT, on periodic slabs. Learned potentials quenched any glass and proposed the poses and paths, and r²SCAN+rVV10 refined the lowest, so it gives the structures, bond lengths and charges. The other functionals' energies are single points on those structures, with hybrids only where the slab has a gap. A lower pose or path may exist, and only a few sorts of first reaction were searched. On a layer those were up to three sorts at what is left of the surface, and one attack on the inhibitor.", "known_errors": "Such calculations failed our test of whether they predict a measured selectivity. A kinetic rule, which we fixed beforehand, turned their energies into a call of growth on one surface, on the other, or with no selectivity. It was right for 22 of 50 published cases (44%), where always saying “no selectivity” is right for 25. Of the 25 selective cases it got 6 and had 3 backwards, and it called 9 of the other 25 selective. Where all the functionals agreed it was right for 19 of 38. On 24 further cases it got 11, as does that same guess. This tests the slabs, the energies and that rule together, and says nothing of any one energy's accuracy. The simpler comparisons of rates that are given here weren't tested themselves, and neither they nor the methods' agreement should be read as a forecast of whether or where a film grows. Each surface is one small, ideal patch, which is taken to stay as it is. A rate is that of the most reactive site that was found, however scarce, so a face with few such sites can seem as reactive as one with many. Steps, grain boundaries, dirt, later reactions, the precursor's decomposition in the gas and the growth of nuclei are left out, so a ratio of first steps' rates isn't a film's selectivity. This method's transition states missed our check against measurements: r²SCAN+rVV10 put 18 of 19, mostly of small molecules on silicon and metals, lower against the gas than experiments do, and was off by 0.38 eV on average (76% of their mean size, or 3.7 decades in a rate at 250 °C), and rev-vdW-DF2 by 0.30 eV (59%). A second check judged r²SCAN+rVV10's mean errors by pass marks that we fixed beforehand. Its measurements are mostly of small molecules, and its desorptions mostly of weakly bound ones, near 200 K. The 55 free-energy barriers to desorption from metals were 22% off, mostly too high, which passes, but is no better than guessing one value for all (rev-vdW-DF2 was 30% off, mostly too low, and misses). Without Au and Ag r²SCAN+rVV10's error is 32%, which would miss. The 31 on bare oxides and graphite were 18% off, which passes (rev-vdW-DF2 was 29% off, and misses). The 20 prefactors of desorption were 1.5 decades off, mostly too high, which only just passes, but is no better than guessing one value for all. The 16 free-energy barriers to a first reaction on metals were 26% off, mostly too low, which misses (rev-vdW-DF2 was 26% off, mostly too low, and misses). The 14 free-energy barriers to a layer's decomposition on metals were 51% off, mostly too high, which misses, and is no better than guessing one value for all (rev-vdW-DF2 was 50% off, and misses). The worst was four times too high, in a perfect layer that left its fragments no free site, and 3 more layers gave no value. The 10 chances that a precursor reacts at a collision were 4.2 decades off, too high in 8, which misses, and is no better than guessing one value for all (rev-vdW-DF2 was 4.0 decades off, too high in 8, and misses). About half of those references are our estimates from the dose that saturates a face, whereas the calculation is for its best site. The 12 chances that H₂ or CH₄ reacts at a collision with a metal were 1.6 decades off, too high in 12, which passes (rev-vdW-DF2 was 1.0 decades off, too high in 10, and passes). The 43 full layers' densities were 27% off, which misses. On metals the outcome was right for 42 of 43 molecules that react on heating, and 18 of 27 that leave whole, which misses. Another 5 of its slowest cases hadn't ended. No rate was checked for a precursor of Mo, Ru or Hf, on a native oxide, or for any precursor on a layer. The SiO₂ slab isn't in its lowest form. The values here count from the slab as it was prepared, unless they say otherwise.", "definitions": "Energies are electronic ones, in eV, with no zero-point term. A binding energy, a top and a reaction energy count from the surface and the molecule apart, and are negative where they lie lower. A reaction's top is its highest saddle, or what stands in for one, and its products may lie higher still. Its barrier is that top above the whole molecule's bound state, as it's given. No barrier was searched between that state and the gas or a path's start, so the desorption barrier is taken as the binding's size. A reaction's values are those of the site where its path was followed, and its product may lie lower at another. A table of the fastest reaction's rates takes each method's own fastest at each temperature. But on a layer each reaction's way in from the gas was followed too, and gives the top where it's the harder step. A layer's loss counts from the intact layer, with any co-reactant apart. It's that of one of the better-held molecules, so a weaker one may go sooner, and the last ones later. A method that has no value for it is given r²SCAN+rVV10's in the fates. Those and the uptakes are a freshly dosed layer's, before any co-reactant. A star marks what is bound to the surface, and ·H a molecule or ligand that has taken up a hydrogen.", "rates": {"about": "Rates are by transition-state theory, from each named method's energies on r²SCAN+rVV10's structures, with a value for each temperature. The spread is the range of the methods' logarithms. rev-vdW-DF2 and optB88-vdW are close kin, so their agreement shows little. Gases are ideal, with their translation, rigid rotation, symmetry number and spin. Calculated vibrations are r²SCAN+rVV10's harmonic ones, of the whole molecule and of the surface's light atoms that it engages. A small imaginary one counts as real, and any under 50 cm⁻¹ is raised to that. Vibrations from the clean face are r²SCAN+rVV10's harmonic ones for the same sort of state without the inhibitor, so they leave out any entropy that crowding takes. Estimated vibrations come from a rule of ours, which turns a gas's rigid motions into soft vibrations and is fitted to calculated ones, so their prefactors are only typical ones. On 919 calculated states, most of them outside that fit, it misses the free energy's thermal part by 12% on average (about 13-fold in a rate at 280 °C), and by far more with bulky ligands, so it's shifted to match a like calculated state where there is one. Every site is taken to cover 0.2 nm², to match the calculated one, to ignore its neighbours and to trap each molecule that strikes it while it's empty. Desorption follows from that by detailed balance. “At once” marks a constant over kT/h, about 10¹³ s⁻¹, where this theory fails and no spread is given. A reaction's rate is how fast an unreacted site is converted for good, if that were its only reaction. A product can fall back until its by-product leaves, or until a further step uses it up, which is assumed to take a second. Only the time that a site spends unreacted is counted, so a rate can exceed that step's. A layer's group that leaves as a molecule counts as lost only once it's in the gas. An H atom that splits off an arriving molecule on a metal is assumed not to return. The rate includes the wait for a molecule, so it can't exceed the collisions, and methods that all reach that limit may still differ on the barrier. Tunnelling, other conformers and a weakly bound molecule's free gliding are left out, so the spread isn't the whole error. These are single steps on an ideal face, and not rates of growth.", "celsius": [250, 400, 550], "pressures_Pa": {"precursor": 10, "inhibitor": 100, "co-reactant": 100}}, "surfaces": {"CoSi₂(111)": {"is": "bare CoSi₂(111), ending in a Si–Co–Si trilayer", "work_function_eV": {"r²SCAN+rVV10": 5.33}}, "SiO₂": {"is": "amorphous SiO₂ with 4.1 OH per nm²", "note": "This is one patch of 1.5 nm² of one glass, whose sites differ from each other and from other patches'. It has strained small rings, and hollows about 5 Å deep.", "slab's_band_edges_from_the_vacuum_eV": {"r²SCAN+rVV10": {"highest_filled": -8.15, "lowest_empty": -1.93}, "HSE06-D3(BJ)": {"highest_filled": -9.09, "lowest_empty": -1.75}}}}, "precursor_on_the_clean_surfaces": {"CoSi₂(111)": {"cell": "1.10 nm², 81 atoms before the gas, 3×3 k-points and 510 eV", "doubts": ["Some of these results are doubtful; see the notes after them."], "whole_molecule": {"held_by": "4 bonds between its Cl and the face's Si, 1 bond between its Mo and the face's Si and 2 bonds between its Cl and the face's Co", "shortest_distances_Å": {"its Cl to the face's Si": 2.23, "its Mo to the face's Si": 2.62, "its Cl to the face's Co": 2.43}, "its_most_stretched_bond": "Mo–Cl, by 14%", "bader_charge_of_the_bound_molecule_e": -1.56, "binding_energy_eV": {"r²SCAN+rVV10": -3.38, "rev-vdW-DF2": -2.43, "optB88-vdW": -2.33, "spread": "1.05 eV (31%)"}, "vibrations": "calculated", "desorption": {"log10_prefactor_per_second_at_400_C": 18.1, "log10_rate_constant_per_second": {"r²SCAN+rVV10": [-13.0, -6.1, -1.7], "rev-vdW-DF2": [-3.9, 1.0, 4.1], "optB88-vdW": [-3.0, 1.8, 4.7], "spread": [10.0, 7.9, 6.4]}}}, "fastest_reaction_by_r²SCAN+rVV10_at_400_C": {"equation": "MoCl₅ → MoCl₄* + Cl*", "doubts": ["Some of these results are doubtful; see the notes after them."], "sort": "scission of its Mo–Cl bond", "lengths_at_its_top_Å": {"Mo–Cl, parting": 3.31}, "bader_charge_of_the_gas's_atoms_at_its_end_e": -1.99, "reaction_energy_eV": {"r²SCAN+rVV10": -3.56, "rev-vdW-DF2": -2.64, "optB88-vdW": -2.56, "spread": "1.00 eV (28%)"}, "vibrations": "calculated", "log10_prefactor_per_second_at_400_C": 12.5, "notes_on_the_results": {"doubts": ["By r²SCAN+rVV10 at 400 °C its product mostly falls back, so its rate rests on the assumed further step, and would be higher if that is quicker, as when its parts move apart on the metal or one of them desorbs."]}}, "notes_on_the_results": {"doubts": ["The search for poses also met a reacted state (MoCl₅ → MoCl₃* + Cl* + Cl*) at about -4.9 eV in r²SCAN+rVV10, below the bound molecule and every product on the surface that is given. No path to it is given, so the molecule may be held more firmly than these values and rates suggest."]}}, "SiO₂": {"cell": "1.45 nm², 101 atoms before the gas, 1×1 k-points and 540 eV", "whole_molecule": {"held_by": "1 bond between its Mo and the face's O and 1 hydrogen bond between its Cl and the face's H", "shortest_distances_Å": {"its Mo to the face's O": 2.28, "its Cl to the face's H": 2.11}, "bader_charge_of_the_bound_molecule_e": -0.04, "binding_energy_eV": {"r²SCAN+rVV10": -1.08, "rev-vdW-DF2": -0.9, "optB88-vdW": -1.18, "HSE06-D3(BJ)": -1.15, "spread": "0.28 eV (26%)"}, "vibrations": "calculated", "desorption": {"log10_prefactor_per_second_at_400_C": 17.6, "log10_rate_constant_per_second": {"r²SCAN+rVV10": [8.3, 10.4, 11.7], "rev-vdW-DF2": [10.0, 11.7, 12.8], "optB88-vdW": [7.4, 9.7, 11.1], "HSE06-D3(BJ)": [7.6, 9.9, 11.3], "spread": [2.6, 2.0, 1.7]}}}, "fastest_reaction_by_r²SCAN+rVV10_at_400_C": {"equation": "O–H* + MoCl₅ → O–MoCl₄* + HCl", "doubts": ["Some of these results are doubtful; see the notes after them."], "sort": "exchange of its Cl with the face's O–H", "lengths_at_its_top_Å": {"O–H, parting": 1.83, "H–Cl, forming": 1.31, "Mo–O, forming": 1.96}, "reaction_energy_with_the_by_product_in_the_gas_eV": {"r²SCAN+rVV10": -0.2, "rev-vdW-DF2": -0.15, "optB88-vdW": -0.4, "HSE06-D3(BJ)": -0.35, "spread": "0.25 eV (125%)"}, "the_same_with_the_product_settled_to_a_lower_form_which_the_rates_do_not_use_eV": {"r²SCAN+rVV10": -0.67, "rev-vdW-DF2": -0.5, "optB88-vdW": -0.65, "HSE06-D3(BJ)": -0.72, "spread": "0.22 eV (33%)"}, "desorption_barrier_of_the_by_product_eV": {"r²SCAN+rVV10": 0.34, "rev-vdW-DF2": 0.31, "optB88-vdW": 0.4, "HSE06-D3(BJ)": 0.37, "spread": "0.09 eV (26%)"}, "vibrations": "calculated", "log10_prefactor_per_second_at_400_C": 13.3, "notes_on_the_results": {"doubts": ["Another proposed path, which might be lower, came to nothing in DFT."]}}, "other_reactions": [{"equation": "MoCl₅ → MoCl₄* + Cl*", "no_result": "DFT followed it, but its top, its product or its rate was unsound, so its values are left out. As calculated it wasn't clearly faster than those that are given, though it might be."}]}}, "inhibitor_on_the_clean_surfaces": {"CoSi₂(111)": {"cell": "1.10 nm², 81 atoms before the gas, 3×3 k-points and 510 eV", "whole_molecule": {"held_by": "1 bond between its N and the face's Si", "shortest_distances_Å": {"its N to the face's Si": 2.08}, "its_most_stretched_bond": "Si–N, by 7%", "bader_charge_of_the_bound_molecule_e": -0.04, "binding_energy_eV": {"r²SCAN+rVV10": -1.11, "rev-vdW-DF2": -0.92, "optB88-vdW": -0.97, "spread": "0.19 eV (17%)"}, "vibrations": "calculated", "desorption": {"log10_prefactor_per_second_at_400_C": 18.8, "log10_rate_constant_per_second": {"r²SCAN+rVV10": [9.6, 11.7, 12.9], "rev-vdW-DF2": [11.5, 13.1, "at once"], "optB88-vdW": [10.9, 12.7, "at once"], "spread": [1.9, 1.4, null]}}}, "fastest_reaction_by_r²SCAN+rVV10_at_400_C": {"equation": "SiMe₃(NMe₂) → C₅H₁₄NSi* + H*, by C–H scission", "doubts": ["Some of these results are doubtful; see the notes after them."], "sort": "scission of one of its C–H bonds", "lengths_at_its_top_Å": {"C–H, parting": 1.72}, "bader_charge_of_the_gas's_atoms_at_its_end_e": -0.78, "vibrations": "calculated", "log10_prefactor_per_second_at_400_C": 15.0, "notes_on_the_results": {"doubts": ["By r²SCAN+rVV10 at 400 °C its H could return within a second, so its rate holds only if that H is carried off."]}}, "other_reactions": [{"equation": "SiMe₃(NMe₂) → SiMe₃* + NMe₂*", "notes_on_the_results": {"doubts": ["At 400 °C its product mostly falls back."]}}]}, "SiO₂": {"cell": "1.45 nm², 101 atoms before the gas, 1×1 k-points and 540 eV", "whole_molecule": {"held_by": "1 hydrogen bond between its N and the face's H", "shortest_distances_Å": {"its N to the face's H": 1.61}, "its_most_stretched_bond": "Si–N, by 3%", "bader_charge_of_the_bound_molecule_e": 0.12, "binding_energy_eV": {"r²SCAN+rVV10": -1.08, "rev-vdW-DF2": -1.06, "optB88-vdW": -1.3, "HSE06-D3(BJ)": -1.18, "ωB97M-V": -1.06, "spread": "0.24 eV (22%)"}, "vibrations": "calculated", "desorption": {"log10_prefactor_per_second_at_400_C": 18.2, "log10_rate_constant_per_second": {"r²SCAN+rVV10": [8.8, 10.9, 12.2], "rev-vdW-DF2": [9.0, 11.1, 12.4], "optB88-vdW": [6.7, 9.3, 10.9], "HSE06-D3(BJ)": [7.9, 10.2, 11.7], "ωB97M-V": [9.1, 11.1, 12.4], "spread": [2.4, 1.8, 1.5]}}}, "fastest_reaction_by_r²SCAN+rVV10_at_400_C": {"equation": "O–H* + SiMe₃(NMe₂) → O–SiMe₃* + HNMe₂", "doubts": ["Some of these results are doubtful; see the notes after them."], "sort": "exchange of its NMe₂ with the face's O–H", "lengths_at_its_top_Å": {"O–H, parting": 2.16, "H–N, forming": 1.02, "Si–O, forming": 1.93}, "reaction_energy_with_the_by_product_in_the_gas_eV": {"r²SCAN+rVV10": -0.99, "rev-vdW-DF2": -0.92, "optB88-vdW": -1.02, "HSE06-D3(BJ)": -1.01, "ωB97M-V": -1.0, "spread": "0.10 eV (10%)"}, "desorption_barrier_of_the_by_product_eV": {"r²SCAN+rVV10": 0.51, "rev-vdW-DF2": 0.47, "optB88-vdW": 0.66, "HSE06-D3(BJ)": 0.54, "ωB97M-V": 0.54, "spread": "0.19 eV (37%)"}, "vibrations": "calculated", "log10_prefactor_per_second_at_400_C": 12.1, "notes_on_the_results": {"doubts": ["An approximate top stands in for its transition state, so its rate is rough.", "Its top is a saddle that a separate search of ours found, and wasn't converged again here."]}}}}, "inhibitor_layers": {"CoSi₂(111)": {"form": "a layer of SiC₅H₁₄N and H from SiMe₃(NMe₂), held by C–Si bonds (SiMe₃(NMe₂) → SiC₅H₁₄N* + H*)", "molecules_in_the_cell": 3, "molecules_per_nm2": 2.7, "height_Å": 6.5, "bonds_to_the_face": {"C–Si": {"for_each_molecule": 1.0, "mean_Å": 1.98}}, "share_of_the_face_hidden_from_above": 0.93, "widest_opening_from_above_Å": 1.3, "widest_opening_with_one_missing_Å": 3.6, "energy_of_adding_the_first_eV": {"r²SCAN+rVV10": -1.15, "rev-vdW-DF2": -0.9, "optB88-vdW": -0.94, "spread": "0.25 eV (22%)"}, "loss_by_heat": {"equation": "C₅H₁₄NSi* → CH₃* + C₄H₁₁NSi*", "doubts": ["Only the scission of one of each molecule's Si–C bonds was searched. Its other bonds may part far sooner.", "Some of these results are doubtful; see the notes after them."], "reaction_energy_eV": {"r²SCAN+rVV10": 0.21, "rev-vdW-DF2": 0.39, "optB88-vdW": 0.48, "spread": "0.27 eV (129%)"}, "vibrations": "calculated and estimated", "log10_rate_of_crossing_its_top_per_molecule_per_second": {"r²SCAN+rVV10": [-10.9, -5.6, -2.2], "rev-vdW-DF2": [-10.7, -5.4, -2.1], "optB88-vdW": [-12.1, -6.5, -3.0], "spread": [1.4, 1.1, 0.9]}, "notes_on_the_results": {"doubts": ["In C₅H₁₄NSi* → CH₃* + C₄H₁₁NSi* nothing was followed to the gas. Its products lie where the path ended, which may be far above their lowest places. So the molecule may decompose nearly as fast as it crosses that top."]}}}, "SiO₂": {"form": "a layer of SiC₃H₉ from SiMe₃(NMe₂), held by Si–O bonds, in place of some of the face's H (SiMe₃(NMe₂) + H* → SiC₃H₉* + C₂H₇N)", "molecules_in_the_cell": 4, "molecules_per_nm2": 2.8, "height_Å": 3.1, "bonds_to_the_face": {"Si–O": {"for_each_molecule": 1.0, "mean_Å": 1.67}}, "share_of_the_face_hidden_from_above": 0.79, "widest_opening_from_above_Å": 3.2, "widest_opening_with_one_missing_Å": 5.1, "face's_protons_left_in_the_cell": {"O–H": 2}, "energy_of_adding_the_first_eV": {"r²SCAN+rVV10": -1.06, "rev-vdW-DF2": -0.97, "optB88-vdW": -1.11, "HSE06-D3(BJ)": -1.12, "ωB97M-V": -1.06, "spread": "0.15 eV (14%)"}, "loss_by_heat": {"equation": "C₃H₉OSi* + H* → C₃H₁₀OSi", "doubts": ["Some of these results are doubtful; see the notes after them."], "reaction_energy_with_the_by_product_in_the_gas_eV": {"r²SCAN+rVV10": 2.16, "rev-vdW-DF2": 1.95, "optB88-vdW": 2.21, "HSE06-D3(BJ)": 2.31, "ωB97M-V": 2.17, "spread": "0.36 eV (17%)"}, "vibrations": "calculated and estimated", "log10_rate_per_molecule_per_second": {"r²SCAN+rVV10": [-1.4, 2.0, 4.1], "rev-vdW-DF2": [-0.4, 2.7, 4.7], "optB88-vdW": [-1.5, 2.2, 4.3], "HSE06-D3(BJ)": [-2.5, 1.3, 3.5], "ωB97M-V": [-1.7, 1.8, 3.9], "spread": [2.1, 1.4, 1.2]}, "notes_on_the_results": {"doubts": ["Its top has no imaginary vibration among the atoms that were moved, so it's very flat, or needs more of the face to move.", "A path with a saddle 0.28 eV lower was passed over, for its poorer product or its other stages.", "The step C₃H₉OSi* + H* → C₃H₁₀OSi uses up a cell's 2 remaining acidic H, so by itself it can take at most 2 of its 4 molecules, and only thins the layer.", "The layer is crowded, in that its weakest molecule gains 0.4 eV less than a lone one in r²SCAN+rVV10. Any one molecule's loss can relieve that, so a fast loss may only thin the layer."]}}, "loss_by_H₂": {"equation": "C₃H₉Si* + H₂ → C₃H₁₀Si + H*", "doubts": ["Some of these results are doubtful; see the notes after them."], "reaction_energy_with_the_by_product_in_the_gas_eV": {"rev-vdW-DF2": 1.13, "optB88-vdW": 1.4, "HSE06-D3(BJ)": 1.21, "ωB97M-V": 1.29}, "vibrations": "calculated", "log10_rate_per_molecule_per_second": {"rev-vdW-DF2": [-19.4, -14.2, -10.9], "optB88-vdW": [-20.0, -14.7, -11.3], "HSE06-D3(BJ)": [-14.7, -11.3], "ωB97M-V": [-21.4, -15.8, -12.2]}, "notes_on_the_results": {"doubts": ["The layer is crowded, in that its weakest molecule gains 0.4 eV less than a lone one in r²SCAN+rVV10. Any one molecule's loss can relieve that, so a fast loss may only thin the layer."]}}}}, "precursor_on_a_full_layer": {"CoSi₂(111)": {"note": "These take the layer as given, though r²SCAN+rVV10 doesn't show it to stay at 400 or 550 °C.", "cell": "1.10 nm², with 147 atoms in the slab and its layer, 3×3 k-points and a cutoff of 510 eV", "doubts": ["Some of these results are doubtful; see the notes after them."], "not_searched": ["No attack on the inhibitor was searched, since none of the usual sorts suits it and this precursor."], "whole_molecule": {"held_by": "the charge that it has traded with the surface, with no bond or hydrogen bond, going by distances", "shortest_distances_Å": {"its Cl to an inhibitor's H": 2.74}, "height_of_its_Mo_above_the_undisturbed_layer's_highest_heavy_atom_Å": 1.7, "bader_charge_of_the_bound_molecule_e": -0.57, "binding_energy_eV": {"r²SCAN+rVV10": -1.14, "optB88-vdW": -1.27}, "vibrations": "estimated", "desorption": {"log10_prefactor_per_second_at_400_C": 16.8, "log10_rate_constant_per_second": {"r²SCAN+rVV10": [7.3, 9.4, 10.8], "rev-vdW-DF2": [8.3, 10.2, 11.4], "optB88-vdW": [5.9, 8.4, 9.9], "spread": [2.4, 1.8, 1.5]}}}, "notes_on_the_results": {"doubts": ["The bound precursor is partly or wholly an ion, with no bond to the face or the layer. Such ions repel, so this binding holds only for about one to a cell, and doesn't show that they would fill the sites. No hybrid checked that transfer of charge, which semilocal functionals tend to overstate."]}}, "SiO₂": {"note": "These take the layer as given, though r²SCAN+rVV10 doesn't show it to stay at 400 or 550 °C.", "cell": "1.45 nm², with 149 atoms in the slab and its layer, 1×1 k-points and a cutoff of 540 eV", "not_searched": ["The clean face's reaction MoCl₅ → MoCl₄* + Cl* wasn't searched here."], "whole_molecule": {"held_by": "no bond or hydrogen bond, going by distances", "shortest_distances_Å": {"its Cl to an inhibitor's H": 2.87}, "height_of_its_Mo_above_the_undisturbed_layer's_highest_heavy_atom_Å": 1.3, "bader_charge_of_the_bound_molecule_e": -0.01, "binding_energy_eV": {"r²SCAN+rVV10": -0.56, "rev-vdW-DF2": -0.51, "optB88-vdW": -0.76, "HSE06-D3(BJ)": -0.73, "spread": "0.25 eV (45%)"}, "vibrations": "estimated", "desorption": {"log10_rate_constant_per_second": {"r²SCAN+rVV10": [12.5, "at once", "at once"], "rev-vdW-DF2": [13.0, "at once", "at once"], "optB88-vdW": [10.6, 12.0, 12.8], "HSE06-D3(BJ)": [10.9, 12.2, 12.9], "spread": [2.4, null, null]}}}, "fastest_reaction_by_r²SCAN+rVV10_at_400_C": {"equation": "O–[C₃H₉Si]* + MoCl₅ → O–MoCl₄* + [C₃H₉Si]Cl, where the inhibitor's group is in square brackets", "sort": "an attack across the Si–O bond that anchors the inhibitor", "lengths_at_its_top_Å": {"Si–O, parting": 2.84, "Si–Cl, forming": 3.61, "Mo–O, forming": 1.97}, "reaction_energy_with_the_by_product_in_the_gas_eV": {"r²SCAN+rVV10": 0.11, "rev-vdW-DF2": 0.23, "optB88-vdW": 0.24, "HSE06-D3(BJ)": 0.0, "spread": "0.24 eV (218%)"}, "desorption_barrier_of_the_by_product_eV": {"r²SCAN+rVV10": 0.28, "rev-vdW-DF2": 0.19, "optB88-vdW": 0.57, "HSE06-D3(BJ)": 0.31, "spread": "0.38 eV (136%)"}, "vibrations": "estimated", "log10_prefactor_per_second_at_400_C": 12.2}, "other_reactions": [{"equation": "O–H* + MoCl₅ → O–MoCl₄* + HCl", "doubts": ["Some of these results are doubtful; see the notes after them."], "r²SCAN+rVV10": {"reaction_energy_with_the_by_product_in_the_gas_eV": 0.57}, "notes_on_the_results": {"doubts": ["Its saddle wasn't followed down to the reactants and the products."]}}]}}, "precursor_on_a_layer_with_one_molecule_missing": {"CoSi₂(111)": {"note": "These take the layer as given, though r²SCAN+rVV10 doesn't show it to stay at 400 or 550 °C.", "cell": "1.10 nm², with 125 atoms in the slab and its layer, 3×3 k-points and a cutoff of 510 eV", "doubts": ["Some of these results are doubtful; see the notes after them."], "not_searched": ["No further reaction was searched, since in the learned potential the precursor reacts freely with the face itself."], "whole_molecule": {"held_by": "the charge that it has traded with the surface, with no bond or hydrogen bond, going by distances", "shortest_distances_Å": {"its Cl to the face's Si": 3.49}, "height_of_its_Mo_above_the_undisturbed_layer's_highest_heavy_atom_Å": -0.5, "bader_charge_of_the_bound_molecule_e": -0.68, "binding_energy_eV": {"r²SCAN+rVV10": -1.38, "rev-vdW-DF2": -1.25, "optB88-vdW": -1.56, "spread": "0.31 eV (22%)"}, "vibrations": "estimated", "desorption": {"log10_prefactor_per_second_at_400_C": 16.8, "log10_rate_constant_per_second": {"r²SCAN+rVV10": [4.9, 7.6, 9.3], "rev-vdW-DF2": [6.1, 8.5, 10.0], "optB88-vdW": [3.1, 6.2, 8.1], "spread": [3.0, 2.3, 1.9]}}}, "notes_on_the_results": {"doubts": ["The bound precursor is partly or wholly an ion, with no bond to the face or the layer. Such ions repel, so this binding holds only for about one to a cell, and doesn't show that they would fill the sites. No hybrid checked that transfer of charge, which semilocal functionals tend to overstate."]}}, "SiO₂": {"note": "These take the layer as given, though r²SCAN+rVV10 doesn't show it to stay at 400 or 550 °C.", "cell": "1.45 nm², with 137 atoms in the slab and its layer, 1×1 k-points and a cutoff of 540 eV", "not_searched": ["The clean face's reaction MoCl₅ → MoCl₄* + Cl* wasn't searched here."], "whole_molecule": {"held_by": "no bond or hydrogen bond, going by distances", "shortest_distances_Å": {"its Cl to the face's Si": 3.53}, "height_of_its_Mo_above_the_undisturbed_layer's_highest_heavy_atom_Å": 0.4, "bader_charge_of_the_bound_molecule_e": 0.0, "binding_energy_eV": {"r²SCAN+rVV10": -0.66, "rev-vdW-DF2": -0.58, "optB88-vdW": -0.86, "HSE06-D3(BJ)": -0.81, "spread": "0.28 eV (42%)"}, "vibrations": "estimated", "desorption": {"log10_prefactor_per_second_at_400_C": 16.5, "log10_rate_constant_per_second": {"r²SCAN+rVV10": [11.6, 12.7, "at once"], "rev-vdW-DF2": [12.4, "at once", "at once"], "optB88-vdW": [9.6, 11.2, 12.2], "HSE06-D3(BJ)": [10.1, 11.6, 12.5], "spread": [2.8, null, null]}}}, "fastest_reaction_by_r²SCAN+rVV10_at_400_C": {"equation": "O–H* + MoCl₅ → O–MoCl₄* + HCl", "sort": "exchange of its Cl with the face's O–H", "lengths_at_its_top_Å": {"O–H, parting": 1.31, "H–Cl, forming": 1.47, "Mo–O, forming": 1.99}, "reaction_energy_with_the_by_product_in_the_gas_eV": {"r²SCAN+rVV10": 0.12, "rev-vdW-DF2": 0.32, "optB88-vdW": 0.11, "HSE06-D3(BJ)": 0.03, "spread": "0.29 eV (242%)"}, "vibrations": "calculated and from the clean face and estimated", "log10_prefactor_per_second_at_400_C": 12.1, "notes_on_the_results": {"doubts": ["In DFT its products didn't keep the equation's bonds while they lay together on the surface, so only their energy apart is given."]}}, "other_reactions": [{"equation": "O–[C₃H₉Si]* + MoCl₅ → O–MoCl₄* + [C₃H₉Si]Cl, where the inhibitor's group is in square brackets", "doubts": ["Some of these results are doubtful; see the notes after them."], "r²SCAN+rVV10": {"reaction_energy_with_the_by_product_in_the_gas_eV": -0.05}, "notes_on_the_results": {"doubts": ["Its saddle wasn't followed down to the reactants and the products."]}}]}}}